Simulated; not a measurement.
{"formula": "C6H6CoNO3P", "space_group": "P-1", "property": "effective masses", "method": {"name": "r²SCAN+rVV10 without spin–orbit coupling or phonons, as the bare bands' conductivity masses, averaged over each edge's carriers at 300 K", "program": "The DFT code and BoltzTraP2 26.3.1", "known_error": "We have no test on magnets or on bands as narrow as its holes', whose masses depend strongly on the functional, and whose real carriers often hop as small polarons."}, "notes": ["A carrier's mass is the harmonic mean over directions.", "The distance to the next band is the least at one k-point, among the states within 0.1 eV of the edge.", "The moments are held in their order, which a real crystal may have lost at 300 K. Another order, even of nearly the same energy, can halve or double a heavy mass.", "Values are capped at 50 mₑ. A heavier mass is only rough, and the interpolation's noise can make it far too light.", "Coordinates of k are in the reciprocal axes of the conventional cell.", "The remaining notes are on the crystal's structure and ground state.", "Without a U, the gap in r²SCAN+rVV10 of a compound with moments on an open d shell can be several times too narrow.", "r²SCAN+rVV10 can choose the wrong magnetic order, or give one to a crystal that really has none."], "caution": "Some of these results are doubtful; see the notes after them.", "structure": {"cell": {"a": 5.015, "b": 8.492, "c": 8.586, "alpha": 75.67, "beta": 86.26, "gamma": 84.32}, "sites": [["N", "2i", 0.1079, 0.3551, 0.2767], ["H", "2i", 0.2056, 0.6949, 0.5545], ["H", "2i", 0.194, 0.0951, 0.9861], ["H", "2i", 0.2023, 0.712, 0.0118], ["H", "2i", 0.4048, 0.4255, 0.1051], ["H", "2i", 0.4315, 0.4133, 0.6301], ["H", "2i", 0.4844, 0.1605, 0.868], ["Co", "2i", 0.2848, 0.1287, 0.3442], ["C", "2i", 0.1217, 0.6006, 0.6493], ["C", "2i", 0.1074, 0.6268, 0.1105], ["C", "2i", 0.1339, 0.3269, 0.8161], ["C", "2i", 0.2197, 0.468, 0.1599], ["C", "2i", 0.2463, 0.4446, 0.692], ["C", "2i", 0.2668, 0.1584, 0.8664], ["P", "2i", 0.2188, 0.037, 0.725], ["O", "2i", 0.0823, 0.9743, 0.2799], ["O", "2i", 0.3438, 0.1283, 0.5647], ["O", "2i", 0.3759, 0.8701, 0.7839]], "relaxed_in": "r²SCAN+rVV10", "starting_structure": "a measured one from the Crystallography Open Database"}, "values": {"electron_mass_mₑ": 2.5, "electron_masses_by_direction_mₑ": {"at 17° from b": 1.2, "at 12° from a": 2.9, "normal to the ab plane": "over 50"}, "electron_mass_within_layers_mₑ": 1.7, "electron_density_of_states_mass_mₑ": 4.1, "effective_density_of_conduction_states_at_300_K_per_cm3": 2.1e+20, "conduction_bottom_at": "zone-boundary point k = (0, 0.5, 0)", "distance_to_the_next_conduction_band_of_its_spin_eV": 0.31, "hole_mass_mₑ": 15, "hole_masses_by_direction_mₑ": {"at 16° from b": 6.1, "at 10° from a": 35, "normal to the ab plane": "over 50"}, "hole_mass_within_layers_mₑ": 10, "hole_density_of_states_mass_mₑ": 12, "effective_density_of_valence_states_at_300_K_per_cm3": 1e+21, "valence_top_at": "zone-boundary point k = (0.5, 0, 0)", "distance_to_the_next_valence_band_of_its_spin_eV": 0.16}, "ground_state": {"method": "r²SCAN+rVV10", "program": "dft", "energy_above_hull_meV_per_atom": 157, "magnetic_order": "antiferromagnetic"}, "notes_on_the_results": {"notes": ["Electrons, whose edge lies at the zone-boundary point k = (0, 0.5, 0): 1.17 mₑ at 17° from b, 2.91 at 12° from a and 960 normal to the ab plane, with a harmonic mean of 2.51. Within the layers the mass runs from 1.17 mₑ at 17° from b to 2.91 at 12° from a, with a harmonic mean of 1.67. Their density-of-states mass, with all bands and valleys, is 4.06 mₑ. At the edge's own wavevector, the next band of its spin lies 0.42 eV higher. Among the states within 0.1 eV of the edge, that vertical distance falls to about 0.31 eV.", "Holes, whose edge lies at the zone-boundary point k = (0.5, 0, 0): 6.08 mₑ at 16° from b, 34.6 at 10° from a and 1900 normal to the ab plane, with a harmonic mean of 15.5. Within the layers the mass runs from 6.08 mₑ at 16° from b to 34.6 at 10° from a, with a harmonic mean of 10.3. Their density-of-states mass, with all bands and valleys, is 12.0 mₑ. At the edge's own wavevector, the next band of its spin lies 0.25 eV lower. Among the states within 0.1 eV of the edge, that vertical distance falls to about 0.16 eV.", "HSE06 puts the conduction bottom at zone-boundary point k = (0, 0.5, 0.5), so the electrons' masses may differ from these.", "The gap of these bands, 1.92 eV, is well under HSE06's, 3.96, but HSE06 can overstate the gaps of such compounds, so either may be the nearer."]}, "run_times": {"this_property": ["r²SCAN+rVV10 single point with band energies, 5 runs (36 atoms, 120 k-points, spin-polarised): from 81 s (bands at 82 k-points) to 2.4 min (bands at 320 k-points) on 16 vCPUs (AMD EPYC), summing to 9.7 min.", "BoltzTraP2, band interpolation and Boltzmann transport (36 atoms, 10 bands, 606 irreducible k-points): 10 s on 4 vCPUs (AMD EPYC).", "Together these used 2.6 vCPU-hours."]}}